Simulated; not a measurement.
{"formula": "SrCaMgSbAs", "space_group": "Cmc2_1", "property": "electric field gradients and quadrupole couplings", "method": {"name": "r²SCAN+rVV10", "program": "dft", "known_error": "In our tests on 74 crystals, 83 quadrupole couplings of various elements lay typically 10% from the measured ones, and within 25% four times in five, though small ones can be far off."}, "notes": ["The gradients are for atoms at rest. Vzz is the tensor's principal value of largest size. A coupling is the size of eQVzz/h, for the isotope's tabulated quadrupole moment Q (Stone, IAEA, INDC(NDS)-0833, 2021).", "Spin–orbit coupling is left out, which can move the gradients at and beside Sb. In our tests it moved some heavy elements' by next to nothing, and Bi's in Bi₂Se₃ by over half.", "The remaining notes are on the crystal's structure and ground state.", "The gap in r²SCAN+rVV10 is typically 20 to 30% too narrow, by our tests."], "caution": "Some of these results are doubtful; see the notes after them.", "values": {"sites": {"Sr": {"Vzz_1e21_V_per_m2": 4.0, "asymmetry": 0.74, "isotope": "87Sr", "quadrupole_coupling_size_MHz": 29.5, "highest_NQR_line_MHz": 4.69}, "Ca": {"Vzz_1e21_V_per_m2": 1.63, "asymmetry": 0.39, "isotope": "43Ca", "quadrupole_coupling_size_MHz": 1.6, "highest_NQR_line_MHz": 0.338}, "Mg": {"Vzz_1e21_V_per_m2": -0.92, "asymmetry": 0.77, "isotope": "25Mg", "quadrupole_coupling_size_MHz": 4.43, "highest_NQR_line_MHz": 1.22}, "Sb": {"Vzz_1e21_V_per_m2": -11.2, "asymmetry": 0.92, "isotope": "121Sb", "quadrupole_coupling_size_MHz": 148, "highest_NQR_line_MHz": 39.5}, "As": {"Vzz_1e21_V_per_m2": -5.58, "asymmetry": 0.42, "Vzz_axis": "at 83° to its shortest bond (to Mg)", "isotope": "75As", "quadrupole_coupling_size_MHz": 42.0, "highest_NQR_line_MHz": 21.6}}}, "structure": {"cell": {"a": 4.46, "b": 16.428, "c": 8.04}, "sites": [["Sr", "4a", 0, 0.0456, 0], ["Ca", "4a", 0, 0.2106, 0.3671], ["Mg", "4a", 0, 0.3988, 0.1557], ["Sb", "4a", 0, 0.432, 0.8004], ["As", "4a", 0, 0.1796, 0.7333]], "relaxed_in": "r²SCAN+rVV10", "starting_structure": "a calculated one from the Open Quantum Materials Database"}, "ground_state": {"method": "r²SCAN+rVV10", "program": "dft", "energy_above_hull_meV_per_atom": 41, "magnetic_order": "none"}, "notes_on_the_results": {"notes": ["By Löwdin's projections, As's p orbital along the axis of Vzz holds 1.54 electrons, and the two across it 1.49 each on average. These counts move charge from anions to cations, so they compare only between sites with like neighbours, and to about 0.03 electron. In our tests an imbalance of under 0.2 electron followed the gradient poorly.", "Where the asymmetry is near 1, Vzz's sign and axis say little."]}, "run_times": {"this_property": ["r²SCAN+rVV10 single point with electric field gradients (10 atoms, 144 k-points): 32 s on 4 vCPUs (AMD EPYC).", "r²SCAN+rVV10 single point (10 atoms, 144 k-points): 37 s on 4 vCPUs (AMD EPYC).", "Together these used 4.6 vCPU-minutes."]}}